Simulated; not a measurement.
{"formula": "Cu3VSeS3", "space_group": "R3m", "property": "Seebeck coefficient against doping and temperature", "of": {"carriers": "electrons"}, "method": {"name": "Boltzmann equation at a constant relaxation time, on HSE06's bands with spin–orbit coupling, as our own script fitted them to its levels and r²SCAN's", "program": "The DFT code and BoltzTraP2 26.3.1", "known_error": "In our only tests with gaps over 1 eV in r²SCAN, on three oxides and TiCoSb, whose gaps reach 2.2 eV, it fell short of all 14 measured coefficients, typically by a third."}, "notes": ["BoltzTraP2 interpolated the bands from 165 k-points that symmetry leaves distinct, and misses further points near the edges by about 1 meV.", "Each mass is that of one parabolic band with as many electrons and the same conductivity or Seebeck coefficient.", "The values without an axis are for grains of all orientations side by side.", "While one sign of carrier conducts, the coefficient depends on how the relaxation time changes with energy, and not on its length. The second set of values has scattering in proportion to the density of states, which in doped crystals missed measurements by more, nearly always falling short, and sometimes had the wrong sign.", "Doping only moves the Fermi level in the static crystal's bands, which is crude at 10²¹ per cm³. Phonon drag and polarons are left out, and whether the crystal can be so doped or so heated isn't calculated.", "The remaining notes are on the crystal's structure and ground state.", "r²SCAN puts Cu's and Ag's filled d levels too high, so such a compound's gap is typically 0.6 to 1.1 eV too narrow, and can close."], "caution": "Some of these results are doubtful; see the notes after them.", "structure": {"cell": {"a": 7.747, "c": 9.223}, "sites": [["Cu", "9b", 0.1639, 0.8361, 0], ["V", "3a", 0, 0, 0.169], ["Se", "3a", 0, 0, 0.4227], ["S", "9b", 0.1788, 0.8212, 0.7544]], "relaxed_in": "r²SCAN", "starting_structure": "a guess, made by putting other elements into another crystal's structure, and relaxing or resizing it with learned potentials"}, "values": {"net_doping_per_cm3": [1e+18, 1e+19, 1e+20, 1e+21], "seebeck_coefficient_microvolt_per_K": {"300 K": [-677, -479, -286, -122], "600 K": [-774, -575, -378, -190], "900 K": [-824, -626, -428, -234]}, "seebeck_coefficient_with_scattering_by_density_of_states_microvolt_per_K": {"300 K": [-610, -412, -220, -64], "600 K": [-706, -507, -310, -126], "900 K": [-763, -565, -367, -175]}, "seebeck_coefficient_by_axis_microvolt_per_K": {"a": {"300 K": [-676, -478, -284, -121], "600 K": [-772, -574, -377, -188], "900 K": [-821, -623, -425, -231]}, "c": {"300 K": [-679, -481, -288, -124], "600 K": [-776, -578, -381, -192], "900 K": [-829, -630, -432, -239]}}, "conductivity_over_relaxation_time_1e18_per_ohm_m_s": {"300 K": [0.013, 0.13, 1.3, 12], "600 K": [0.01, 0.1, 1.0, 9.1], "900 K": [0.0076, 0.076, 0.75, 7.0]}, "conductivity_over_relaxation_time_by_axis_1e18_per_ohm_m_s": {"a": {"300 K": [0.013, 0.13, 1.3, 12], "600 K": [0.0099, 0.099, 0.98, 8.9], "900 K": [0.0074, 0.074, 0.73, 6.8]}, "c": {"300 K": [0.014, 0.13, 1.3, 12], "600 K": [0.01, 0.1, 1.0, 9.5], "900 K": [0.008, 0.079, 0.79, 7.4]}}, "fermi_level_above_the_conduction_band_bottom_eV": {"300 K": [-0.14, -0.08, -0.02, 0.07], "600 K": [-0.34, -0.22, -0.1, 0.03], "900 K": [-0.58, -0.4, -0.22, -0.03]}, "conductivity_mass_in_electron_masses": {"300 K": [2.1, 2.1, 2.2, 2.4], "600 K": [2.8, 2.8, 2.8, 3.1], "900 K": [3.7, 3.7, 3.8, 4.0]}, "seebeck_mass_in_electron_masses": {"300 K": [4.1, 4.2, 4.2, 4.6], "600 K": [4.4, 4.4, 4.4, 4.4], "900 K": [4.3, 4.3, 4.3, 4.3]}, "highest_power_factor_over_relaxation_time_1e10_W_per_m_K2_s": {"300 K": 18, "600 K": 33, "900 K": 38}, "doping_at_that_power_factor_per_cm3": {"300 K": 8e+20, "600 K": 1e+21, "900 K": 1e+21}, "seebeck_coefficient_at_that_power_factor_microvolt_per_K": {"300 K": -133, "600 K": -190, "900 K": -234}, "gap_of_these_bands_eV": 1.88}, "ground_state": {"method": "r²SCAN", "program": "dft", "energy_above_hull_meV_per_atom": 0, "magnetic_order": "none"}, "notes_on_the_results": {"notes": ["The bands are r²SCAN's, corrected by a fit to HSE06's own levels at 52 k-points. Near the edges the fit misses a point that is left out of it by about 8 meV, on average.", "The bands have a gap of 1.88 eV, against a gap of 1.10 eV in r²SCAN with spin–orbit coupling.", "Within 0.3 eV of their bottom, the conduction bands have minima at the zone-boundary point k = (0.5, 0, 0.5) (3 valleys), at Γ (one valley, 0.15 eV higher), at the zone-boundary point k = (0.5, 0.5, 0) (3 valleys, in one spin–orbit branch, 0.17 eV higher) and at the zone-boundary point k = (0.5, 0.5, 0) (3 valleys, 0.29 eV higher). Here k is in the reciprocal axes of the conventional cell. Valleys with a barrier of under 15 meV between them count as one. Where the coupling parts the spins, a valley that is named for a point may lie beside it.", "The highest power factor is sought among the dopings of 10¹⁷ to 10²¹ per cm³ that give the coefficient the carriers' own sign, and leave the Fermi level within 0.5 eV of the gap. At 600 and 900 K it is still rising at one of those limits."]}, "run_times": {"this_property": ["r²SCAN+SOC single point with band energies, 4 runs (8 atoms, 54 k-points): from 8 s (bands at 24 k-points) to 22 s (bands at 124 k-points) on 16 vCPUs (Intel Xeon), summing to 55 s.", "r²SCAN+SOC single point with band energies (8 atoms, 54 k-points, bands at 6 k-points): 15 s on 4 vCPUs (Intel Xeon).", "Gaussian-process model of a hybrid's correction to the bands, 4 runs: 1 to 2 s each on 4 vCPUs, summing to 7 s.", "HSE06+SOC single point with band energies, 3 runs (8 atoms, 3×3×3 k-mesh, light settings): from 2.9 min to 3.5 min (both of those: bands at 14 k-points) on 16 vCPUs (Intel Xeon), summing to 9.4 min.", "BoltzTraP2, band interpolation and Boltzmann transport (8 atoms, 16 bands, 165 irreducible k-points): 8 s on 4 vCPUs (AMD EPYC).", "BoltzTraP2, band interpolation and search for valleys (8 atoms, 16 bands, 165 irreducible k-points): 3 s on 4 vCPUs (AMD EPYC).", "Together these used 2.8 vCPU-hours."]}}